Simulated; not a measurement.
{"formula": "Ba2YPtO6", "space_group": "Fm-3m", "property": "relaxed structure and formation energy", "method": {"name": "r²SCAN", "program": "our DFT code", "known_error": "On oxides and halides in our tests, it missed measured formation enthalpies by 0.07 eV per atom and volumes by 1% on average. Its competing phases and elements may have used one too. Put on one zero, their energies agreed within 0.13 meV per atom in nine of ten, but about one magnetic run in fifty ended in another state."}, "notes": ["A learned potential took the relaxation's first steps, and DFT finished it. No distortion of lower symmetry was looked for, except any that an order of spins or orbitals brings, so the crystal may be unstable against one.", "The values with spin–orbit coupling rest on a further run, with no atom moved and the spins started along c. All the others leave it out. In our tests on six compounds, our DFT code and VASP differed by 0.01 eV per atom on average in the coupling's effect on the formation energy.", "The hull is built from a list of measured and predicted phases of these elements, in the same method. Most of those were relaxed by a learned potential and then loosely by DFT, which in a few left the potential's cell as it was.", "In our tests the cohesive energies of 22 transition metals missed by 0.4 eV per atom on average, and a compound carries its elements' errors in proportion.", "The states at the Fermi level are averaged over about 0.1 eV.", "The formation energy is relative to bcc Ba, hcp Y (ferromagnetic in r²SCAN, unlike the real metal; the moments lower that metal by about 40 meV per Y atom), fcc Pt and O₂ molecules.", "Our list of phases has no other structure of this formula, so none was compared.", "Without a U, r²SCAN can turn an insulating oxide or halide with moments into a metal.", "The magnetic orders were compared without spin–orbit coupling, which is strong on Pt, and can change which is lowest.", "r²SCAN can give a metal moments that are too large, or that the real one lacks, and can choose the wrong order."], "caution": "Some of these results are doubtful; see the notes after them.", "values": {"formation_energy_eV_per_atom": -2.507, "energy_above_hull_meV_per_atom": 0, "cohesive_energy_eV_per_atom": 5.6, "band_gap_eV": 0.0, "states_at_fermi_level_per_eV_per_atom": 0.46, "unenhanced_sommerfeld_coefficient_mJ_per_K2_per_mol_of_atoms": 1.08, "density_g_per_cm3": 7.43, "volume_Å3_per_atom": 14.63, "magnetic_order": "ferromagnetic", "kind_of_order_is_decided_in_this_method": true, "net_moment_μB_per_formula_unit": 1.0, "formation_energy_with_spin_orbit_eV_per_atom": -2.527, "band_gap_with_spin_orbit_eV": 0.0, "states_at_fermi_level_with_spin_orbit_per_eV_per_atom": 0.5, "dimensions_of_bonding": 3, "is_polar": false, "nearest_neighbours_Å": {"Pt–O": 1.98, "Y–O": 2.2, "Ba–O": 2.96}, "neighbours": {"Ba": "12 O at 2.96 Å [BaO₁₂ cuboctahedron]", "Y": "6 O at 2.20 Å [YO₆ octahedron]", "Pt": "6 O at 1.98 Å [PtO₆ octahedron]", "O": "1 Pt at 1.98 Å, 1 Y at 2.20 Å and 4 Ba at 2.96 Å"}, "shortest_distances_of_other_pairs_Å": {"Ba–Y": 3.62, "Ba–Pt": 3.62}, "lowest_mixture_of_other_formulas": [{"formula": "Ba4YPt3O12", "space_group": "C2/m", "share_of_atoms": 0.667, "formation_energy_eV_per_atom": -2.115, "structure_is_by_analogy": true}, {"formula": "BaY2O4", "space_group": "Pnma", "share_of_atoms": 0.233, "formation_energy_eV_per_atom": -3.585, "structure_is_from": "the Materials Project"}, {"formula": "BaO2", "space_group": "I4/mmm", "share_of_atoms": 0.1, "formation_energy_eV_per_atom": -2.087, "structure_is_from": "the Materials Project"}], "energy_above_that_mixture_meV_per_atom": -51}, "structure": {"cell": {"a": 8.365}, "sites": [["Ba", "8c", 0.25, 0.25, 0.25], ["Y", "4a", 0, 0, 0], ["Pt", "4b", 0.5, 0.5, 0.5], ["O", "24e", 0.2635, 0, 0]], "relaxed_in": "r²SCAN", "before_relaxation": {"source": "a calculated one from the Alexandria database", "space_group": "Fm-3m", "cell": {"a": 8.465}, "sites": [["Ba", "8c", 0.25, 0.25, 0.25], ["Y", "4a", 0, 0, 0], ["Pt", "4b", 0.5, 0.5, 0.5], ["O", "24e", 0.2628, 0, 0]]}}, "notes_on_the_results": {"notes": ["Through its 12 O, Ba shares faces with 6 Ba, 4 Y and 4 Pt, and corners with 12 Ba. Through its 6 O, Y shares faces with 8 Ba, and corners with 6 Pt. Through its 6 O, Pt shares faces with 8 Ba, and corners with 6 Y.", "The relaxed crystal is itself among the listed phases, one built by analogy with a form of Ba₂CePtO₆.", "The Pt ions lie on a symmetry axis and, by a rough count from the net moment, may have their d level partly filled. Uniform strains that split it led to no clearly lower state, but no run started from a Jahn–Teller distortion that alternates from ion to ion. So r²SCAN could have missed a gap that needs such a distortion, or an order of the orbitals or charges.", "Spin–orbit coupling takes its largest spin moment from 0.34 to 0.14 μB."]}, "run_times": {"relaxation_and_ground_state": ["The learned potential PET-MAD, first guess at the structure, which DFT may not use (10 atoms): 14 s on 4 vCPUs (Intel Xeon).", "Our DFT code, r²SCAN single point, 11 runs (10 atoms): from 4 s (6×6×6 k-mesh, light settings) to 14 s (1,024 k-points, spin-polarised) on 4 vCPUs (AMD EPYC), summing to 73 s.", "Our DFT code, r²SCAN single point, 4 runs (spin-polarised): from 7 s (20 atoms, 108 k-points, light settings) to 53 s (40 atoms, 256 k-points) on 16 vCPUs (AMD EPYC), summing to 1.8 min.", "Our DFT code, r²SCAN relaxation (10 atoms, 7×7×7 k-mesh, spin-polarised, 5 steps): 8 s on 16 vCPUs (AMD EPYC).", "Our DFT code, r²SCAN single point (20 atoms, 108 k-points, spin-polarised, light settings): 14 s on 4 vCPUs (AMD EPYC).", "Our DFT code, r²SCAN single point with band energies (10 atoms, 1,024 k-points, bands at 68 k-points, spin-polarised): 7 s on 16 vCPUs (AMD EPYC).", "Our DFT code, r²SCAN single point with band energies (10 atoms, 1,024 k-points, bands at 12 k-points, spin-polarised): 16 s on 4 vCPUs (AMD EPYC).", "Our DFT code, r²SCAN single point with density of states (10 atoms, 5×5×5 k-mesh, 10×10×10 k-mesh for the density of states, spin-polarised): 11 s on 4 vCPUs (AMD EPYC).", "Our DFT code, r²SCAN+SOC single point with density of states (10 atoms, 5×5×5 k-mesh, 10×10×10 k-mesh for the density of states): 49 s on 16 vCPUs (AMD EPYC).", "Together these used 54 vCPU-minutes."]}}